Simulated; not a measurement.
{"formula": "MgCdSe2", "space_group": "Cm", "property": "piezoelectric response", "method": {"name": "r²SCAN+rVV10, from the Berry phases and stresses of strained cells, the Born charges and the vibrations at Γ, at 0 K, with the response to a field in r²SCAN", "program": "dft", "known_error": "In our tests of r²SCAN on three crystals like wurtzite, d₃₃ was 2 to 20% from the measured one, and a soft crystal's coefficients, or those whose electrons' and atoms' parts largely cancel, can be much further off."}, "notes": ["The coefficients are the independent ones of one domain, in Voigt's notation, with x along a and y in the plane of a and b. e is for a held strain, and d for a free crystal. Both change sign in the inverted crystal.", "The remaining notes are on the crystal's structure and ground state.", "The gap in r²SCAN+rVV10 is typically 20 to 30% too narrow, by our tests."], "structure": {"cell": {"a": 14.108, "b": 4.259, "c": 7.348, "beta": 100.14}, "sites": [["Mg", "2a", 0, 0, 0], ["Mg", "2a", 0.2521, 0, 0.752], ["Cd", "2a", 0.5024, 0, 0.5028], ["Cd", "2a", 0.7501, 0, 0.2446], ["Se", "2a", 0.068, 0, 0.6984], ["Se", "2a", 0.312, 0, 0.4428], ["Se", "2a", 0.5593, 0, 0.1789], ["Se", "2a", 0.8154, 0, 0.9283]], "relaxed_in": "r²SCAN+rVV10", "starting_structure": "a calculated one from the Alexandria database"}, "values": {"largest_longitudinal_e_C_per_m2": 0.28, "largest_longitudinal_d_pC_per_N": 6.0, "largest_shear_d_pC_per_N": 10.7, "size_of_hydrostatic_d_pC_per_N": 0.1, "largest_longitudinal_g_mV_m_per_N": 82.6, "largest_thickness_coupling_k2_percent": 1.3, "largest_shear_thickness_coupling_k2_percent": 3.4, "largest_clamped_film_e31f_C_per_m2": 0.27, "largest_harvesting_figure_GPa": 1.0, "e_C_per_m2": {"e11": -0.24, "e12": 0.11, "e13": 0.14, "e15": -0.1, "e24": 0.2, "e26": 0.1, "e31": -0.1, "e32": 0.23, "e33": -0.13, "e35": 0.15}, "d_pC_per_N": {"d11": -5.2, "d12": 2.5, "d13": 2.7, "d15": -4.5, "d24": 8.6, "d26": 4.4, "d31": -2.2, "d32": 5.1, "d33": -2.9, "d35": 6.0}, "elastic_constants_GPa": {"C11": 82.2, "C12": 35.1, "C13": 39.6, "C22": 78.9, "C23": 44.0, "C33": 72.0, "C44": 20.6, "C55": 16.7, "C66": 11.5, "C15": 2.5, "C25": 5.5, "C35": -8.4, "C46": 5.6}}, "ground_state": {"method": "r²SCAN+rVV10", "program": "dft", "energy_above_hull_meV_per_atom": 13, "magnetic_order": "none"}, "notes_on_the_results": {"notes": ["The longitudinal e is largest in size along (x, y, z) = (−0.49, 0.00, 0.87), at −0.28 C/m². Of that, +0.60 comes from the electrons with the atoms held, and −0.88 from the atoms' shifts.", "A plate's most nearly longitudinal thickness vibration has a coupling k² of up to 1.3%, with the plate's normal along (x, y, z) = (−0.48, 0.00, 0.87). Along it, the static permittivity with the cell held is 7.9, and the stiffness against stretching is 83 GPa. A shear thickness vibration's k² is up to 3.4%, with the normal along (x, y, z) = (−0.15, 0.50, 0.85). Its motion is along (x, y, z) = (0.64, 0.70, −0.31), with an e of 0.24 C/m² in size and a stiffness at zero field of 23.2 GPa. The static permittivity along that normal is 8.0.", "In a film that its substrate holds in the plane, the transverse coefficient e₃₁,f, which is the charge on its faces for a stretch in the plane, is up to 0.27 C/m² in size, with the film's normal along (x, y, z) = (0.98, 0.00, 0.18). With that normal, e₃₁,f is +0.27 C/m² for a stretch along (x, y, z) = (0.00, 1.00, 0.00), against +0.24 for one across that. Of the +0.27, −0.57 comes from the electrons with the atoms held, and +0.84 from the atoms' shifts. The harvesting figure e₃₁,f²/ε is up to 1.0 GPa, with the normal along (x, y, z) = (0.98, 0.00, 0.18), where the film's relative permittivity is 8.1.", "In size, the largest longitudinal d is 6.0 pC/N, along (x, y, z) = (−0.48, 0.00, 0.87). The largest voltage coefficient g of a plate with electrodes on its faces, which is d over the free crystal's permittivity, both along its normal, is 82.6 mV m/N, along (x, y, z) = (−0.48, 0.00, 0.87). The largest shear coefficient of any cut is 10.7 pC/N in size, with the field along (x, y, z) = (0.43, 0.00, 0.90), and the shear in the plane normal to the field. The hydrostatic coefficient, which is the polarisation that an equal pressure on all sides gives, is 0.1 pC/N in size."]}, "run_times": {"this_property": ["r²SCAN+rVV10 finite-difference Γ-point phonons with their ground state (8 atoms, 80 k-points): 1.8 min on 16 vCPUs (AMD EPYC).", "r²SCAN DFPT permittivity and Born charges with their ground state (8 atoms, 80 k-points, 360-point k-mesh for the density and further k-points of its own for the field's response): 80 s on 16 vCPUs (AMD EPYC).", "r²SCAN+rVV10 single point with Berry-phase polarisation, 5 runs (8 atoms, 144 k-points): 27 to 32 s each on 4 vCPUs (AMD EPYC), summing to 2.4 min.", "r²SCAN+rVV10 single point with Berry-phase polarisation, 4 runs (8 atoms, 144 k-points): 9 to 57 s each on 16 vCPUs, summing to 1.7 min.", "Together these used 86 vCPU-minutes."]}}